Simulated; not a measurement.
{"material": "amorphous SiO₂/largely crystalline HfO₂ with an oxide layer of 50% Dy and 50% P", "family": "dipole layers between amorphous silica and largely crystalline hafnia", "design": {"dopant": "Dy", "codopant": "P", "share": 50}, "added_cations_1e14_per_cm2": {"Dy": 3.63, "P": 3.63}, "method": "Learned potentials made this structure. NEP89 quenched the two films, and PET-MAD relaxed them, and then, with every mass set to 25 u, melted the middle of the stack at 5000 K, held it at 3200 K for 4.5 ps, cooled it to 1400 K in 9 ps and then to 100 K, and relaxed it. r²SCAN in our DFT code at 500 eV (PAW, Γ point, dipole correction) then relaxed it for up to 12 steps, towards 0.12 eV/Å. Atoms tagged 0 stayed where the potentials put them, and those tagged 2 moved as one body. The undoped stacks' and crystalline oxides' values were calculated beforehand in our DFT code, with the same PAW files. A threshold shift is the vacuum step of a blank, which is the same stack with a layer of HfO₂, less this stack's. The learned potential is poor for open 4f shells, so it melted Y in place of Dy, and only the DFT relaxation tells the two apart. There Dy is trivalent, with its 4f electrons held in the core, so their levels are left out of the gap. In trials with P alone, no chain of bonds joined the silica to the hafnia in 3 of 16 cells. The shift of such a cell is that of two separate faces with the oxide between them, and not of a bonded gate stack.", "check_against_measurements": "This method missed its check: for six elements, differences between mean shifts were 0.32 V off, where 0.25 was allowed and predicting no change gives 0.44. That supports a large change's direction, and not its size. The other quantities are unchecked. Measured with Dy alone, in other stacks: about −0.25 V from a 1 nm cap, of which an unknown share reached the interface (Van Elshocht et al., Journal of Vacuum Science and Technology B 27, 209, 2009). No measured shift was compared for P.", "limits": "There is no silicon channel, gate metal or fixed charge, and the layer was put at the interface by hand. The potentials have no explicit long-range electrostatics. PET-MAD's energies favour large dipoles more than r²SCAN's do, so it probably exaggerates differences between layers. The slab's free faces can set its gap. The melt's height is fixed by an assumed volume for each oxide, which the added thickness mostly repeats.", "note": "This is one small glass. Its step scatters from glass to glass by 0.6 to 1.2 V, depending on the layer, so only the mean of many is a prediction. A state's shares are as our DFT code divides it among the atoms, and another division would give other shares.", "caution": "Some of these results are doubtful; see the notes after them.", "zero_of_the_shifts": "The blank only adds HfO₂ to HfO₂, which should shift nothing, yet its vacuum step lies 0.26 ± 0.05 V from that of the stack with no layer, for an unknown cause. So the zero of these shifts is unsure by about that much, and those from the blank were mostly more negative than the measured ones. This layer's mean shift is negative from the blank and positive from the stack with no layer, so the calculation doesn't show which way it moves a threshold.", "threshold_shift_of_all_cells_V": {"mean": -0.204, "standard_error": 0.08, "cells": 128, "mean_from_the_stack_with_no_layer": 0.061}, "r2SCAN": {"vacuum_step_hafnia_less_silica_eV": -1.556, "slab_gap_eV": 4.138, "highest_filled_state_shares": {"Si": 0.04, "O": 0.95, "Hf": 0.0, "P": 0.0, "Dy": 0.01}, "lowest_empty_state_shares": {"Si": 0.0, "O": 0.41, "Hf": 0.59, "P": 0.0, "Dy": 0.01}, "threshold_shift_V": 0.028, "largest_force_left_eV_per_angstrom": 0.094, "dopants": {"Dy": {"effective_coordination_number": 4.86, "oxygen_bond_angstrom": 2.224, "share_of_its_oxygens_on_Si": 0.3, "share_of_its_oxygens_on_Hf": 0.45}, "P": {"effective_coordination_number": 3.94, "oxygen_bond_angstrom": 1.536, "share_of_its_oxygens_on_Si": 0.19, "share_of_its_oxygens_on_Hf": 0.44}}, "Si_O_Si_bridges": 44, "oxygens_on_one_Si": 8, "O_O_bonds": 0}, "structure_from_the_learned_potentials": {"cell_angstrom": [10.5, 10.5, 30.0], "elements": "Si O O O O O O O O O Si O Si O O Si Si Si O O O O Si O O O O O Si O O Si O O O Si Si O O O O O O O O Si O Si O O Si Si Si O Si Si Si Si O O Si O O Si O O O Si O O Si O O O Hf Hf Hf O O Hf Hf O O O O Hf O O O Hf O O Hf O O O Hf O O Hf Hf Hf O Hf O O O O Hf O Hf O O O Hf Hf O O O O Hf O Hf O Hf O O O O Hf O O O O O O O Hf O O O O Hf Hf O O P O O P O P O Dy O O P O O Dy O Dy Dy O O O O O", "tags": "101111111000101100001001001001001111110001001000101111111000110011000111211211111111222211121212121221211221222221112122212122121222112111211222111111111111111111111111", "positions_angstrom": [[9.378, 2.271, 13.929], [1.604, 3.578, 8.677], [8.984, 1.607, 9.788], [1.269, 2.739, 10.944], [0.146, 2.863, 14.747], [7.953, 9.702, 9.886], [8.145, 3.28, 14.049], [4.308, 6.124, 10.825], [5.298, 9.911, 10.692], [5.848, 6.997, 9.039], [1.526, 3.075, 7.143], [8.261, 9.441, 5.412], [8.413, 1.956, 11.276], [1.726, 1.472, 7.078], [7.099, 8.797, 12.273], [3.452, 1.094, 13.877], [8.939, 3.014, 6.058], [4.393, 4.19, 7.085], [9.164, 0.213, 7.535], [5.529, 4.785, 6.027], [3.432, 1.278, 9.892], [5.599, 0.946, 6.241], [9.341, 0.075, 5.918], [4.52, 10.41, 13.833], [7.541, 5.536, 7.597], [2.897, 3.779, 6.48], [5.818, 3.656, 13.007], [0.413, 10.182, 5.656], [8.28, 0.438, 8.856], [0.653, 5.638, 13.984], [4.138, 5.215, 8.318], [7.196, 8.347, 6.044], [10.219, 4.977, 9.901], [7.888, 3.486, 11.437], [2.72, 9.361, 10.197], [2.798, 2.156, 11.08], [1.923, 8.437, 9.112], [1.628, 7.786, 13.148], [1.435, 9.415, 7.896], [3.192, 10.084, 6.008], [8.231, 4.339, 5.355], [7.224, 0.927, 11.662], [5.116, 2.912, 7.781], [6.744, 0.899, 8.571], [8.506, 6.844, 9.723], [7.1, 5.345, 6.037], [7.702, 2.66, 7.082], [7.386, 6.855, 8.54], [3.131, 7.427, 8.695], [7.171, 6.848, 5.357], [1.072, 4.115, 10.093], [4.34, 6.492, 9.237], [4.562, 3.979, 13.929], [9.597, 1.809, 12.411], [4.029, 10.278, 9.781], [6.88, 9.894, 11.161], [7.362, 4.141, 12.85], [1.708, 10.411, 6.639], [7.702, 8.119, 7.574], [9.097, 1.572, 5.267], [3.424, 4.975, 11.526], [7.525, 5.694, 12.997], [4.488, 10.1, 8.237], [6.295, 1.896, 7.379], [0.615, 7.594, 9.609], [3.792, 3.448, 11.131], [5.653, 8.899, 6.062], [4.717, 10.113, 6.628], [10.487, 3.394, 6.569], [3.545, 5.009, 13.149], [10.012, 6.568, 10.264], [1.955, 5.23, 10.899], [4.629, 5.995, 24.733], [1.022, 6.138, 20.958], [0.875, 4.606, 15.74], [6.068, 9.498, 23.206], [10.286, 2.351, 19.641], [10.173, 6.731, 11.888], [3.755, 0.366, 18.489], [10.377, 9.598, 18.959], [7.462, 7.576, 20.523], [3.019, 7.622, 18.588], [9.282, 0.448, 19.868], [9.892, 5.076, 16.758], [2.188, 5.997, 24.682], [0.818, 2.497, 23.201], [9.88, 9.496, 24.733], [4.953, 0.748, 22.915], [3.536, 5.978, 20.589], [6.684, 2.409, 17.874], [0.946, 9.119, 20.567], [10.202, 7.747, 22.918], [5.039, 9.655, 19.388], [4.954, 7.746, 22.92], [4.799, 7.254, 14.92], [10.204, 4.248, 22.917], [3.25, 2.254, 18.022], [2.188, 2.497, 24.674], [8.437, 3.004, 18.806], [8.734, 4.245, 24.31], [6.071, 2.496, 23.211], [7.568, 4.108, 20.583], [9.88, 5.996, 24.733], [2.456, 7.776, 20.679], [3.878, 9.138, 20.807], [4.953, 4.245, 22.919], [2.229, 0.744, 22.719], [1.17, 2.593, 21.077], [0.819, 5.997, 23.207], [2.188, 9.5, 24.68], [3.481, 4.244, 24.307], [7.438, 2.499, 24.689], [7.481, 4.242, 22.726], [9.531, 10.256, 16.93], [4.981, 5.767, 19.219], [2.077, 4.394, 20.601], [7.481, 0.752, 22.726], [3.501, 3.756, 19.298], [7.48, 7.746, 22.725], [4.628, 9.496, 24.73], [3.482, 0.745, 24.305], [8.905, 2.606, 21.168], [6.068, 5.995, 23.209], [7.565, 1.293, 16.452], [3.482, 7.745, 24.308], [7.438, 9.5, 24.68], [6.629, 9.56, 20.958], [2.231, 4.248, 22.721], [6.413, 0.781, 19.007], [8.733, 7.746, 24.309], [9.882, 2.495, 24.73], [10.202, 0.746, 22.915], [0.877, 1.031, 18.398], [6.274, 4.258, 18.924], [4.629, 2.494, 24.733], [4.902, 2.577, 17.118], [5.898, 7.714, 19.187], [7.568, 0.982, 20.725], [7.438, 5.998, 24.682], [0.626, 4.168, 19.158], [8.596, 5.816, 20.231], [2.231, 7.746, 22.724], [0.818, 9.497, 23.205], [8.734, 0.746, 24.309], [9.779, 7.736, 14.106], [4.806, 6.135, 17.236], [0.33, 7.0, 13.302], [9.255, 0.798, 14.764], [2.775, 1.28, 12.414], [5.424, 6.182, 15.833], [0.688, 7.883, 17.91], [8.386, 0.105, 15.931], [1.9, 2.981, 16.68], [7.577, 7.617, 13.972], [8.926, 8.217, 19.303], [5.022, 4.762, 15.272], [2.108, 7.53, 17.332], [2.293, 0.429, 14.839], [6.29, 2.516, 21.095], [3.284, 8.716, 14.28], [6.912, 6.371, 15.841], [0.77, 1.147, 16.096], [10.04, 6.03, 18.672], [3.84, 2.605, 14.368], [7.609, 9.443, 15.457], [6.231, 5.892, 21.017], [1.998, 6.1, 16.787], [2.477, 8.562, 16.308]]}, "structure_after_r2SCAN": {"cell_angstrom": [10.5, 10.5, 30.0], "elements": "Si O O O O O O O O O Si O Si O O Si Si Si O O O O Si O O O O O Si O O Si O O O Si Si O O O O O O O O Si O Si O O Si Si Si O Si Si Si Si O O Si O O Si O O O Si O O Si O O O Hf Hf Hf O O Hf Hf O O O O Hf O O O Hf O O Hf O O O Hf O O Hf Hf Hf O Hf O O O O Hf O Hf O O O Hf Hf O O O O Hf O Hf O Hf O O O O Hf O O O O O O O Hf O O O O Hf Hf O O P O O P O P O Dy O O P O O Dy O Dy Dy O O O O O", "tags": "101111111000101100001001001001001111110001001000101111111000110011000111211211111111222211121212121221211221222221112122212122121222112111211222111111111111111111111111", "positions_angstrom": [[9.306, 2.323, 13.881], [1.604, 3.578, 8.677], [8.975, 1.631, 9.764], [1.242, 2.748, 10.939], [0.068, 2.926, 14.696], [7.956, 9.716, 9.897], [8.061, 3.309, 13.999], [4.297, 6.124, 10.819], [5.286, 9.929, 10.691], [5.848, 6.997, 9.039], [1.526, 3.075, 7.143], [8.261, 9.441, 5.412], [8.382, 2.001, 11.233], [1.726, 1.472, 7.078], [7.083, 8.85, 12.277], [3.438, 1.141, 13.884], [8.939, 3.014, 6.058], [4.393, 4.19, 7.085], [9.164, 0.213, 7.535], [5.529, 4.785, 6.027], [3.404, 1.276, 9.894], [5.599, 0.946, 6.241], [9.341, 0.075, 5.918], [4.498, 10.452, 13.845], [7.541, 5.536, 7.597], [2.897, 3.779, 6.48], [5.774, 3.737, 12.927], [0.413, 10.182, 5.656], [8.28, 0.438, 8.856], [0.621, 5.731, 13.981], [4.138, 5.215, 8.318], [7.196, 8.347, 6.044], [10.208, 4.984, 9.892], [7.862, 3.536, 11.386], [2.72, 9.354, 10.196], [2.771, 2.164, 11.074], [1.926, 8.436, 9.106], [1.572, 7.871, 13.1], [1.435, 9.415, 7.896], [3.192, 10.084, 6.008], [8.231, 4.339, 5.355], [7.195, 0.976, 11.628], [5.116, 2.912, 7.781], [6.744, 0.899, 8.571], [8.502, 6.855, 9.719], [7.1, 5.345, 6.037], [7.702, 2.66, 7.082], [7.386, 6.855, 8.54], [3.135, 7.43, 8.686], [7.171, 6.848, 5.357], [1.057, 4.121, 10.084], [4.341, 6.494, 9.23], [4.55, 4.025, 13.904], [9.561, 1.856, 12.373], [4.019, 10.284, 9.775], [6.866, 9.932, 11.151], [7.324, 4.193, 12.792], [1.708, 10.411, 6.639], [7.702, 8.119, 7.574], [9.097, 1.572, 5.267], [3.401, 4.983, 11.515], [7.526, 5.737, 12.993], [4.488, 10.1, 8.237], [6.295, 1.896, 7.379], [0.618, 7.592, 9.598], [3.76, 3.457, 11.114], [5.653, 8.899, 6.062], [4.717, 10.113, 6.628], [10.487, 3.394, 6.569], [3.5, 5.028, 13.142], [10.008, 6.577, 10.248], [1.933, 5.238, 10.893], [4.38, 6.162, 24.645], [0.773, 6.314, 20.852], [0.722, 4.676, 15.718], [5.818, 9.666, 23.118], [10.056, 2.514, 19.564], [10.144, 6.755, 11.872], [3.523, 0.47, 18.442], [10.177, 9.764, 18.934], [7.242, 7.726, 20.428], [2.909, 7.734, 18.532], [9.065, 0.614, 19.803], [9.7, 5.141, 16.67], [1.938, 6.164, 24.594], [0.568, 2.665, 23.113], [9.63, 9.664, 24.645], [4.704, 0.915, 22.827], [3.301, 6.143, 20.557], [6.477, 2.55, 17.749], [0.724, 9.306, 20.565], [9.952, 7.915, 22.83], [4.835, 9.781, 19.31], [4.705, 7.914, 22.832], [4.749, 7.285, 14.822], [9.954, 4.415, 22.829], [3.025, 2.37, 18.037], [1.938, 2.665, 24.586], [8.188, 3.131, 18.746], [8.484, 4.413, 24.222], [5.821, 2.664, 23.123], [7.324, 4.265, 20.488], [9.63, 6.164, 24.645], [2.233, 7.942, 20.608], [3.672, 9.281, 20.734], [4.704, 4.413, 22.831], [1.98, 0.912, 22.631], [0.934, 2.761, 20.993], [0.569, 6.165, 23.119], [1.938, 9.668, 24.592], [3.232, 4.412, 24.219], [7.189, 2.667, 24.601], [7.232, 4.41, 22.638], [9.405, 10.344, 16.892], [4.734, 5.897, 19.158], [1.838, 4.57, 20.524], [7.232, 0.92, 22.638], [3.284, 3.935, 19.251], [7.231, 7.914, 22.637], [4.379, 9.664, 24.642], [3.232, 0.913, 24.217], [8.674, 2.778, 21.092], [5.818, 6.163, 23.121], [7.43, 1.363, 16.405], [3.233, 7.913, 24.22], [7.188, 9.668, 24.592], [6.4, 9.717, 20.868], [1.982, 4.416, 22.633], [6.183, 0.952, 18.918], [8.483, 7.914, 24.221], [9.632, 2.663, 24.642], [9.952, 0.914, 22.827], [0.688, 1.19, 18.344], [6.023, 4.389, 18.839], [4.379, 2.662, 24.645], [4.659, 2.657, 17.094], [5.702, 7.853, 19.094], [7.335, 1.15, 20.636], [7.189, 6.165, 24.594], [0.398, 4.326, 19.077], [8.351, 5.969, 20.086], [1.981, 7.914, 22.636], [0.569, 9.664, 23.117], [8.484, 0.914, 24.222], [9.726, 7.808, 14.066], [4.636, 6.23, 17.144], [0.288, 7.075, 13.272], [9.166, 0.874, 14.738], [2.754, 1.314, 12.425], [5.356, 6.256, 15.794], [0.571, 8.053, 17.92], [8.27, 0.191, 15.886], [1.742, 3.073, 16.642], [7.53, 7.662, 13.958], [8.734, 8.386, 19.25], [5.063, 4.808, 15.235], [1.956, 7.614, 17.313], [2.265, 0.493, 14.844], [6.05, 2.679, 21.015], [3.242, 8.765, 14.233], [6.834, 6.498, 15.884], [0.68, 1.202, 16.031], [9.841, 6.186, 18.56], [3.862, 2.644, 14.36], [7.511, 9.521, 15.401], [5.994, 6.045, 20.928], [1.764, 6.156, 16.88], [2.341, 8.55, 16.211]]}, "notes_on_the_results": {"known_limit": "Where our DFT code holds a lanthanide's 4f shell in the core, it uses pslibrary's PAW files with an added f projector. That projector was set by agreement with VASP, so a repeat in VASP isn't wholly independent. "}, "run_times": ["melt and quench of 2 cells with the learned potential PET-MAD, 64 runs (168 atoms): 2,572 to 6,268 s each on 4 vCPUs (AMD EPYC, Intel Xeon).", "r²SCAN relaxation in our DFT code, 128 runs (168 atoms): 143 to 1,090 s each on 16 vCPUs (AMD EPYC, Intel Xeon).", "HSE06 single point in our DFT code, 4 runs (168 atoms): 658 to 1,428 s each on 16 vCPUs (AMD EPYC, Intel Xeon)."]}